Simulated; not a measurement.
{"pair": "Pd–Cd", "atomic_numbers": [46, 48], "series": ["Short-range repulsion between Pd and another atom", "Short-range repulsion between Cd and another atom"], "about": "The energy of two neutral atoms as they're pushed together, over that of the separate atoms in the same method. It sets how an ion scatters and slows in plasma etching, sputtering and implantation. Each value is that of the lowest electronic state found with the nuclei at rest. A real collision can be too fast to stay in that state, and can eject electrons, and in a solid the neighbours change the last few eV.", "method": "All-electron calculations in PySCF, spin-unrestricted, with scalar relativity (spin-free X2C), Gaussian nuclei, density fitting and no spin–orbit coupling. The basis is Dyall's uncontracted all-electron triple-zeta one, to which we added even-tempered diffuse functions, and d and f functions in its gaps. It has no counterpoise correction. Of the functionals, r²SCAN is the main one, and only ωB97M-V has a term for dispersion.", "search": "At each distance r²SCAN searched the spins and the numbers of filled σ, π, δ and φ orbitals, in the like double-zeta basis, with real orbitals and the symmetry C2v. It moved one electron at a time, tried the neighbouring distances' configurations and orbitals, and tried opposite spins on the two atoms. The other methods ranked up to twelve of its configurations within 2 eV of its lowest, in that basis. Its own lowest few and each of theirs were then run in the triple-zeta basis, where each method gives its lowest. They all start from r²SCAN's orbitals, so they can miss a state that it puts higher or lacks, as where Hartree–Fock would part the two spins further, or slide into another of the same symmetry. No solution's stability was tested, so one may be a saddle point, and too high. For each free atom, up to eight within 2 eV were run in every method. A d-block atom was also run from every high-spin filling of its s and d orbitals, and of their hybrids. Under about 100 eV, Hartree–Fock then made a like search of its own for the pair, and gives the lower of its two results. MP2 and CCSD(T) weren't run on that search's states.", "correlated_methods": "CCSD(T) is unrestricted MP2 in the triple-zeta basis, plus the difference between CCSD(T) and MP2 in the double-zeta one, without its highest empty orbitals. For the pair it's the lowest over the configurations that are lowest in r²SCAN, ωB97M-V or MP2. A run with an amplitude over 0.6 has broken down, and isn't counted, for the pair or for an atom. CCSD(T) also needs the same Hartree–Fock determinant in both bases. So under 100 eV it isn't given where a jump in the difference between their MP2 correlation energies suggests otherwise, as at about 0.2% of points. MP2 and CCSD(T) correlate the outer 22 of the 94 electrons, and are given only at distances where a gap still lies between those and the rest. In MP2 tests of four heavy pairs that freeze shallow shells, that raised the repulsion by up to 4% at 20 to 110 eV, and by up to 16% at a few eV.", "formulas": "ZBL, Kr–C and Molière aren't calculations of this pair. They're the general screened Coulomb formulas that simulators of sputtering and implantation use, with the last two on Firsov's screening length, as in SDTrimSP's manual (Mutzke et al., report IPP 2019-02).", "numerical_checks": "A sample of 89 pairs was searched again, about twice as widely. Atoms with open d shells are the hardest to search, and there is one such atom in 39 of those pairs, and two in 14. Of the sample's 1845 distances, the second search was over 0.05 eV lower at 5 (at worst by 0.08 eV, for Mg–La at 2.2 Å, or 4% of its energy of 2.11 eV), and the first at 4 (at worst by 0.12 eV, for Br–Zr at 2 Å, or 7.1% of its energy of -1.67 eV). At 24 test geometries of 12 pairs, a much finer grid, exact integrals on the same density, and dropping fewer nearly dependent functions each moved r²SCAN's repulsion by at most 0.004 eV, and at most 0.7%.", "lab_check": "This sort of pair hasn't been checked against measurements, which we have only for pairs of noble gases. Pairs of noble gases missed our check against 26 curves of 14 pairs, which were fitted to the scattering of fast beams between 1954 and 1974, and mostly come from one review (Leonas, Sov. Phys. Usp. 15, 266 (1973)). At the middles of those curves, from 0.4 to 78 eV, r²SCAN's closest approach is off by a mean 5.4% (the mark was 5%, the signed mean is +3.7% and the worst 13%), CCSD(T)'s by 5.4% and the ZBL formula's by 9.7%. In its changes between pairs, of a mean 0.61 Å, r²SCAN is off by 21% (the mark was a third), with the right sign in 219 of the 222 over 0.1 Å.", "free_atoms_in_r²SCAN": {"Pd": {"spin": 0, "highest_filled_level_eV": -4.03, "spin_in_other_methods": {"Hartree–Fock": 2}}, "Cd": {"spin": 0, "highest_filled_level_eV": -5.84}}, "energies_eV": [{"distance_Å": 0.35, "r²SCAN": 8605.6, "LDA": 8582.1, "PBE0": 8600.3, "ωB97M-V": 8606.2, "Hartree–Fock": 8618.6, "ZBL": 8674.5, "Kr–C": 8107.7, "Molière": 9100.1}, {"distance_Å": 0.4, "r²SCAN": 5913.6, "LDA": 5893.9, "PBE0": 5909.7, "ωB97M-V": 5914.4, "Hartree–Fock": 5924.2, "ZBL": 5994.0, "Kr–C": 5571.4, "Molière": 6537.7}, {"distance_Å": 0.45, "r²SCAN": 4250.3, "LDA": 4234.2, "PBE0": 4247.8, "ωB97M-V": 4251.7, "Hartree–Fock": 4260.7, "ZBL": 4258.3, "Kr–C": 3930.3, "Molière": 4798.8}, {"distance_Å": 0.5, "r²SCAN": 3153.7, "LDA": 3141.3, "PBE0": 3152.2, "ωB97M-V": 3155.5, "Hartree–Fock": 3163.2, "ZBL": 3094.1, "Kr–C": 2833.5, "Molière": 3578.5}, {"distance_Å": 0.6, "r²SCAN": 1800.8, "LDA": 1790.0, "PBE0": 1799.1, "ωB97M-V": 1801.7, "Hartree–Fock": 1809.3, "ZBL": 1721.5, "Kr–C": 1551.4, "Molière": 2057.6}, {"distance_Å": 0.7, "r²SCAN": 1027.0, "LDA": 1019.1, "PBE0": 1025.7, "ωB97M-V": 1027.9, "Hartree–Fock": 1032.5, "ZBL": 1009.5, "Kr–C": 895.7, "Molière": 1220.4}, {"distance_Å": 0.8, "r²SCAN": 603.0, "LDA": 597.6, "PBE0": 602.3, "ωB97M-V": 603.9, "Hartree–Fock": 606.4, "ZBL": 615.6, "Kr–C": 537.5, "Molière": 739.6}, {"distance_Å": 0.9, "r²SCAN": 374.4, "LDA": 370.3, "PBE0": 374.0, "ωB97M-V": 375.3, "Hartree–Fock": 377.0, "MP2": 376.7, "CCSD(T)": 376.6, "ZBL": 387.2, "Kr–C": 331.7, "Molière": 455.5}, {"distance_Å": 1.0, "r²SCAN": 241.0, "LDA": 238.4, "PBE0": 241.4, "ωB97M-V": 242.8, "Hartree–Fock": 243.9, "MP2": 243.6, "CCSD(T)": 243.7, "ZBL": 249.9, "Kr–C": 209.1, "Molière": 284.0}, {"distance_Å": 1.1, "r²SCAN": 157.3, "LDA": 154.9, "PBE0": 157.8, "ωB97M-V": 158.9, "Hartree–Fock": 160.4, "MP2": 159.3, "CCSD(T)": 159.5, "ZBL": 164.9, "Kr–C": 133.9, "Molière": 178.9}, {"distance_Å": 1.2, "r²SCAN": 103.0, "LDA": 100.8, "PBE0": 103.5, "ωB97M-V": 104.5, "Hartree–Fock": 106.2, "MP2": 104.4, "CCSD(T)": 104.8, "ZBL": 111.0, "Kr–C": 86.75, "Molière": 113.7}, {"distance_Å": 1.3, "r²SCAN": 67.25, "LDA": 65.22, "PBE0": 68.01, "ωB97M-V": 68.89, "Hartree–Fock": 71.07, "MP2": 68.22, "CCSD(T)": 68.77, "ZBL": 76.1, "Kr–C": 56.74, "Molière": 72.7}, {"distance_Å": 1.4, "r²SCAN": 43.51, "LDA": 41.8, "PBE0": 44.29, "ωB97M-V": 45.11, "Hartree–Fock": 47.42, "MP2": 43.8, "CCSD(T)": 44.71, "ZBL": 53.04, "Kr–C": 37.4, "Molière": 46.78}, {"distance_Å": 1.5, "r²SCAN": 27.69, "LDA": 26.28, "PBE0": 28.4, "ωB97M-V": 29.1, "Hartree–Fock": 31.19, "MP2": 27.87, "CCSD(T)": 28.6, "ZBL": 37.53, "Kr–C": 24.8, "Molière": 30.25}, {"distance_Å": 1.6, "r²SCAN": 17.21, "LDA": 16.04, "PBE0": 17.85, "ωB97M-V": 18.42, "Hartree–Fock": 20.14, "MP2": 17.31, "CCSD(T)": 17.94, "ZBL": 26.93, "Kr–C": 16.53, "Molière": 19.65}, {"distance_Å": 1.8, "r²SCAN": 5.855, "LDA": 5.017, "PBE0": 6.393, "ωB97M-V": 6.799, "Hartree–Fock": 8.124, "MP2": 5.924, "CCSD(T)": 6.406, "ZBL": 14.36, "Kr–C": 7.435, "Molière": 8.388}, {"distance_Å": 2.0, "r²SCAN": 1.143, "LDA": 0.51, "PBE0": 1.609, "ωB97M-V": 1.909, "Hartree–Fock": 3.023, "MP2": 1.256, "CCSD(T)": 1.617, "ZBL": 7.964, "Kr–C": 3.389, "Molière": 3.625}, {"distance_Å": 2.2, "r²SCAN": -0.648, "LDA": -1.141, "PBE0": -0.251, "ωB97M-V": -0.021, "Hartree–Fock": 0.927, "MP2": -0.488, "CCSD(T)": -0.226, "ZBL": 4.553, "Kr–C": 1.561, "Molière": 1.582}, {"distance_Å": 2.4, "r²SCAN": -1.178, "LDA": -1.568, "PBE0": -0.847, "ωB97M-V": -0.666, "Hartree–Fock": 0.129, "MP2": -0.986, "CCSD(T)": -0.802, "ZBL": 2.663, "Kr–C": 0.725, "Molière": 0.696}], "closest_approach": {"about": "The turning point of a head-on collision with that energy in the centre-of-mass frame, by interpolating each method's energies.", "values": [{"energy_eV": 1, "distance_Å": {"r²SCAN": 2.011, "LDA": 1.965, "PBE0": 2.046, "ωB97M-V": 2.07, "Hartree–Fock": 2.189, "MP2": 2.02, "CCSD(T)": 2.047, "ZBL": 2.782, "Kr–C": 2.316, "Molière": 2.312}, "formulas'_errors_in_%_of_r²SCAN's_distance": {"ZBL": 38.4, "Kr–C": 15.2, "Molière": 15.0}, "of_the_methods_but_Hartree–Fock": {"spread_in_%_of_r²SCAN's_distance": 5.2, "against_ZBL": "all stop the atoms closer together"}}, {"energy_eV": 3, "distance_Å": {"r²SCAN": 1.898, "LDA": 1.867, "PBE0": 1.92, "ωB97M-V": 1.937, "Hartree–Fock": 2.001, "MP2": 1.902, "CCSD(T)": 1.921, "ZBL": 2.355, "Kr–C": 2.031, "Molière": 2.045}, "formulas'_errors_in_%_of_r²SCAN's_distance": {"ZBL": 24.1, "Kr–C": 7.0, "Molière": 7.8}, "of_the_methods_but_Hartree–Fock": {"spread_in_%_of_r²SCAN's_distance": 3.7, "against_ZBL": "all stop the atoms closer together"}}, {"energy_eV": 10, "distance_Å": {"r²SCAN": 1.706, "LDA": 1.687, "PBE0": 1.717, "ωB97M-V": 1.726, "Hartree–Fock": 1.755, "MP2": 1.707, "CCSD(T)": 1.717, "ZBL": 1.921, "Kr–C": 1.725, "Molière": 1.758}, "formulas'_errors_in_%_of_r²SCAN's_distance": {"ZBL": 12.7, "Kr–C": 1.2, "Molière": 3.1}, "of_the_methods_but_Hartree–Fock": {"spread_in_%_of_r²SCAN's_distance": 2.2, "against_ZBL": "all stop the atoms closer together"}}, {"energy_eV": 30, "distance_Å": {"r²SCAN": 1.483, "LDA": 1.472, "PBE0": 1.488, "ωB97M-V": 1.493, "Hartree–Fock": 1.509, "MP2": 1.484, "CCSD(T)": 1.49, "ZBL": 1.567, "Kr–C": 1.453, "Molière": 1.502}, "formulas'_errors_in_%_of_r²SCAN's_distance": {"ZBL": 5.7, "Kr–C": -2.0, "Molière": 1.3}, "of_the_methods_but_Hartree–Fock": {"spread_in_%_of_r²SCAN's_distance": 1.4, "against_ZBL": "all stop the atoms closer together"}}, {"energy_eV": 100, "distance_Å": {"r²SCAN": 1.207, "LDA": 1.202, "PBE0": 1.208, "ωB97M-V": 1.211, "Hartree–Fock": 1.215, "MP2": 1.21, "CCSD(T)": 1.211, "ZBL": 1.227, "Kr–C": 1.167, "Molière": 1.228}, "formulas'_errors_in_%_of_r²SCAN's_distance": {"ZBL": 1.7, "Kr–C": -3.3, "Molière": 1.8}, "of_the_methods_but_Hartree–Fock": {"spread_in_%_of_r²SCAN's_distance": 0.8, "against_ZBL": "all stop the atoms closer together"}}, {"energy_eV": 300, "distance_Å": {"r²SCAN": 0.95, "LDA": 0.947, "PBE0": 0.95, "ωB97M-V": 0.951, "Hartree–Fock": 0.952, "MP2": 0.952, "CCSD(T)": 0.952, "ZBL": 0.958, "Kr–C": 0.921, "Molière": 0.988}, "formulas'_errors_in_%_of_r²SCAN's_distance": {"ZBL": 0.8, "Kr–C": -3.0, "Molière": 4.1}, "of_the_methods_but_Hartree–Fock": {"spread_in_%_of_r²SCAN's_distance": 0.5, "against_ZBL": "all stop the atoms closer together"}}, {"energy_eV": 1000, "distance_Å": {"r²SCAN": 0.705, "LDA": 0.703, "PBE0": 0.705, "ωB97M-V": 0.705, "Hartree–Fock": 0.706, "ZBL": 0.702, "Kr–C": 0.679, "Molière": 0.739}, "formulas'_errors_in_%_of_r²SCAN's_distance": {"ZBL": -0.4, "Kr–C": -3.6, "Molière": 4.9}, "of_the_methods_but_Hartree–Fock": {"spread_in_%_of_r²SCAN's_distance": 0.2, "against_ZBL": "all stop the atoms farther apart"}}, {"energy_eV": 3000, "distance_Å": {"r²SCAN": 0.509, "LDA": 0.508, "PBE0": 0.508, "ωB97M-V": 0.509, "Hartree–Fock": 0.509, "ZBL": 0.505, "Kr–C": 0.4911, "Molière": 0.531}, "formulas'_errors_in_%_of_r²SCAN's_distance": {"ZBL": -0.7, "Kr–C": -3.4, "Molière": 4.4}, "of_the_methods_but_Hartree–Fock": {"spread_in_%_of_r²SCAN's_distance": 0.2, "against_ZBL": "all stop the atoms farther apart"}}]}, "momentum_transfer_cross_section": {"about": "The classical scattering integral of 1 − cos θ over the impact area, at that energy in the centre-of-mass frame, by our own quadrature. A calculated curve counts only where it's positive, so the pair's attraction is left out. The nuclear stopping is the energy that the moving atom loses to one at rest, integrated over the impact area, and so is that area times half its loss in a head-on collision. It's for the elements' mean masses, and leaves out electronic stopping.", "values": [{"energy_eV": 100, "area_Å²": {"r²SCAN": 5.25, "LDA": 5.2, "PBE0": 5.26, "ωB97M-V": 5.29, "Hartree–Fock": 5.34, "MP2": 5.27, "CCSD(T)": 5.28, "ZBL": 5.47, "Kr–C": 4.89, "Molière": 5.34}, "formulas'_errors_in_%_of_r²SCAN's_area": {"ZBL": 4.3, "Kr–C": -6.9, "Molière": 1.9}, "nuclear_stopping": {"Pd on Cd": {"energy_in_the_laboratory_eV": 195, "eV_Å²": {"r²SCAN": 510.0, "ZBL": 532.0}}, "Cd on Pd": {"energy_in_the_laboratory_eV": 206, "eV_Å²": {"r²SCAN": 539.0, "ZBL": 562.0}}}}, {"energy_eV": 300, "area_Å²": {"r²SCAN": 3.37, "LDA": 3.35, "PBE0": 3.37, "ωB97M-V": 3.38, "Hartree–Fock": 3.38, "MP2": 3.38, "CCSD(T)": 3.38, "ZBL": 3.4, "Kr–C": 3.13, "Molière": 3.55}, "formulas'_errors_in_%_of_r²SCAN's_area": {"ZBL": 1.0, "Kr–C": -6.9, "Molière": 5.6}, "nuclear_stopping": {"Pd on Cd": {"energy_in_the_laboratory_eV": 584, "eV_Å²": {"r²SCAN": 982.0, "ZBL": 992.0}}, "Cd on Pd": {"energy_in_the_laboratory_eV": 617, "eV_Å²": {"r²SCAN": 1040.0, "ZBL": 1050.0}}}}, {"energy_eV": 1000, "area_Å²": {"r²SCAN": 1.88, "LDA": 1.88, "PBE0": 1.88, "ωB97M-V": 1.88, "Hartree–Fock": 1.89, "ZBL": 1.89, "Kr–C": 1.77, "Molière": 2.08}, "formulas'_errors_in_%_of_r²SCAN's_area": {"ZBL": 0.3, "Kr–C": -6.2, "Molière": 10.3}, "nuclear_stopping": {"Pd on Cd": {"energy_in_the_laboratory_eV": 1947, "eV_Å²": {"r²SCAN": 1830.0, "ZBL": 1840.0}}, "Cd on Pd": {"energy_in_the_laboratory_eV": 2056, "eV_Å²": {"r²SCAN": 1930.0, "ZBL": 1940.0}}}}, {"energy_eV": 3000, "area_Å²": {"r²SCAN": 1.04, "LDA": 1.04, "PBE0": 1.04, "ωB97M-V": 1.04, "Hartree–Fock": 1.04, "ZBL": 1.02, "Kr–C": 0.959, "Molière": 1.14}, "formulas'_errors_in_%_of_r²SCAN's_area": {"ZBL": -2.2, "Kr–C": -7.8, "Molière": 9.2}, "nuclear_stopping": {"Pd on Cd": {"energy_in_the_laboratory_eV": 5840, "eV_Å²": {"r²SCAN": 3030.0, "ZBL": 2970.0}}, "Cd on Pd": {"energy_in_the_laboratory_eV": 6169, "eV_Å²": {"r²SCAN": 3210.0, "ZBL": 3130.0}}}}]}, "electronic_states": {"about": "In r²SCAN. The screening is the energy as a share of the bare nuclei's repulsion. The spin is the excess of electrons with one spin over those with the other, or 2S. Where S² is well over S(S + 1), the determinant mixes several spin states, and its spin needn't be the true ground state's. Other methods' spins are given where their lowest configuration's differs. A dipole is positive if the second atom's end is. The next configuration's energy is over the lowest's, and is given only where one that was run lies within 1 eV. It has to differ in its numbers of σ, π, δ or φ electrons, or of doubly filled orbitals.", "values": [{"distance_Å": 0.35, "screening": 0.0947, "electrons": "36 σ, 38 π, 16 δ, 4 φ", "spin": 4, "S²": 6.24, "highest_filled_level_eV": -4.5, "dipole_D": -0.38, "next_configuration_eV": 0.41, "starts_tried": 24}, {"distance_Å": 0.4, "screening": 0.0744, "electrons": "36 σ, 38 π, 16 δ, 4 φ", "spin": 6, "S²": 12.03, "highest_filled_level_eV": -5.21, "dipole_D": -0.97, "spin_in_other_methods": {"LDA": 4}, "next_configuration_eV": 0.25, "starts_tried": 24}, {"distance_Å": 0.45, "screening": 0.0602, "electrons": "36 σ, 37 π, 17 δ, 4 φ", "spin": 4, "S²": 6.05, "highest_filled_level_eV": -4.5, "dipole_D": -1.14, "spin_in_other_methods": {"Hartree–Fock": 6}, "next_configuration_eV": 0.76, "starts_tried": 28}, {"distance_Å": 0.5, "screening": 0.0496, "electrons": "36 σ, 38 π, 18 δ, 2 φ", "spin": 6, "S²": 12.03, "highest_filled_level_eV": -5.34, "dipole_D": -1.31, "starts_tried": 27}, {"distance_Å": 0.6, "screening": 0.034, "electrons": "38 σ, 40 π, 16 δ", "spin": 0, "S²": 0.0, "highest_filled_level_eV": -5.06, "dipole_D": 0.79, "starts_tried": 15}, {"distance_Å": 0.7, "screening": 0.0226, "electrons": "38 σ, 40 π, 16 δ", "spin": 0, "S²": 0.0, "highest_filled_level_eV": -5.51, "dipole_D": 0.45, "starts_tried": 7}, {"distance_Å": 0.8, "screening": 0.0152, "electrons": "38 σ, 40 π, 16 δ", "spin": 0, "S²": 0.0, "highest_filled_level_eV": -6.0, "dipole_D": 0.28, "starts_tried": 7}, {"distance_Å": 0.9, "screening": 0.0106, "electrons": "38 σ, 40 π, 16 δ", "spin": 0, "S²": 0.0, "highest_filled_level_eV": -6.39, "dipole_D": -0.45, "next_configuration_eV": 0.32, "starts_tried": 14}, {"distance_Å": 1.0, "screening": 0.00758, "electrons": "37 σ, 41 π, 16 δ", "spin": 4, "S²": 6.01, "highest_filled_level_eV": -5.61, "dipole_D": -0.85, "next_configuration_eV": 0.61, "starts_tried": 21}, {"distance_Å": 1.1, "screening": 0.00544, "electrons": "37 σ, 41 π, 16 δ", "spin": 2, "S²": 2.21, "highest_filled_level_eV": -5.28, "dipole_D": -1.2, "spin_in_other_methods": {"Hartree–Fock": 4}, "next_configuration_eV": 0.06, "starts_tried": 18}, {"distance_Å": 1.2, "screening": 0.00389, "electrons": "37 σ, 41 π, 16 δ", "spin": 2, "S²": 2.01, "highest_filled_level_eV": -4.59, "dipole_D": -0.61, "spin_in_other_methods": {"LDA": 0, "MP2": 0}, "next_configuration_eV": 0.16, "starts_tried": 17}, {"distance_Å": 1.3, "screening": 0.00275, "electrons": "38 σ, 40 π, 16 δ", "spin": 0, "S²": 0.0, "highest_filled_level_eV": -4.29, "dipole_D": 0.01, "spin_in_other_methods": {"Hartree–Fock": 2}, "next_configuration_eV": 0.57, "starts_tried": 12}, {"distance_Å": 1.4, "screening": 0.00192, "electrons": "38 σ, 40 π, 16 δ", "spin": 0, "S²": 0.0, "highest_filled_level_eV": -4.14, "dipole_D": -0.27, "starts_tried": 13}, {"distance_Å": 1.5, "screening": 0.00131, "electrons": "38 σ, 40 π, 16 δ", "spin": 0, "S²": 0.0, "highest_filled_level_eV": -4.15, "dipole_D": -0.38, "starts_tried": 13}, {"distance_Å": 1.6, "screening": 0.000866, "electrons": "38 σ, 40 π, 16 δ", "spin": 0, "S²": 0.0, "highest_filled_level_eV": -4.33, "dipole_D": -0.27, "starts_tried": 14}, {"distance_Å": 1.8, "screening": 0.000331, "electrons": "38 σ, 40 π, 16 δ", "spin": 0, "S²": 0.0, "highest_filled_level_eV": -4.65, "dipole_D": 0.02, "starts_tried": 14}, {"distance_Å": 2.0, "screening": 7.19e-05, "electrons": "38 σ, 40 π, 16 δ", "spin": 0, "S²": 0.0, "highest_filled_level_eV": -4.69, "dipole_D": 0.17, "starts_tried": 14}, {"distance_Å": 2.2, "screening": -4.48e-05, "electrons": "38 σ, 40 π, 16 δ", "spin": 0, "S²": 0.0, "highest_filled_level_eV": -4.61, "dipole_D": 0.24, "starts_tried": 15}, {"distance_Å": 2.4, "screening": -8.89e-05, "electrons": "38 σ, 40 π, 16 δ", "spin": 0, "S²": 0.0, "highest_filled_level_eV": -4.46, "dipole_D": 0.26, "starts_tried": 14}]}, "convergence_with_the_basis": [{"distance_Å": 0.5, "r²SCAN_eV": {"double_zeta": 3182.8, "triple_zeta": 3153.7, "quadruple_zeta": 3138.6}, "triple_over_quadruple_in_%": 0.5}, {"distance_Å": 1.0, "r²SCAN_eV": {"double_zeta": 246.1, "triple_zeta": 241.0, "quadruple_zeta": 239.7}, "triple_over_quadruple_in_%": 0.6}, {"distance_Å": 1.5, "r²SCAN_eV": {"double_zeta": 28.15, "triple_zeta": 27.69, "quadruple_zeta": 27.63}, "triple_over_quadruple_in_%": 0.2}, {"distance_Å": 1.8, "r²SCAN_eV": {"double_zeta": 5.992, "triple_zeta": 5.855, "quadruple_zeta": 5.839}, "triple_over_quadruple_in_%": 0.3}], "against_VASP": {"about": "How close VASP's PAW files can come. These are other runs than those above: r²SCAN without spin and with Fermi smearing of 0.3 eV, for the pair and its atoms, so that both codes treat spin and occupations alike. The values are free energies. VASP had its PBE-made files, a cubic box of 11 Å and the stated cutoff. Its error is against PySCF with all electrons, and includes those of its frozen cores, its overlapping spheres, its cutoff and its box, and that of PySCF's basis. The box's reached 3.5% in tests with Cs, at 3 eV. VASP's error is given as a percentage only where the all-electron repulsion is over 3 eV. A null is a run that didn't converge or finish, as VASP's may not where its spheres overlap far.", "values": [{"distance_Å": 1.0, "all_electrons_eV": 241.4, "VASP_eV": {"Pd and Cd at 400 eV": 117.9, "Pd_pv and Cd at 400 eV": 209.3, "Pd_sv_GW and Cd_sv_GW at 900 eV": 276.3}, "error_in_%": {"Pd and Cd at 400 eV": -51.2, "Pd_pv and Cd at 400 eV": -13.3, "Pd_sv_GW and Cd_sv_GW at 900 eV": 14.4}}, {"distance_Å": 1.1, "all_electrons_eV": 157.3, "VASP_eV": {"Pd and Cd at 400 eV": 78.12, "Pd_pv and Cd at 400 eV": 134.9, "Pd_sv_GW and Cd_sv_GW at 900 eV": 170.8}, "error_in_%": {"Pd and Cd at 400 eV": -50.3, "Pd_pv and Cd at 400 eV": -14.3, "Pd_sv_GW and Cd_sv_GW at 900 eV": 8.5}}, {"distance_Å": 1.2, "all_electrons_eV": 102.9, "VASP_eV": {"Pd and Cd at 400 eV": 54.1, "Pd_pv and Cd at 400 eV": 88.35, "Pd_sv_GW and Cd_sv_GW at 900 eV": 108.1}, "error_in_%": {"Pd and Cd at 400 eV": -47.4, "Pd_pv and Cd at 400 eV": -14.2, "Pd_sv_GW and Cd_sv_GW at 900 eV": 5.1}}, {"distance_Å": 1.3, "all_electrons_eV": 67.36, "VASP_eV": {"Pd and Cd at 400 eV": 39.09, "Pd_pv and Cd at 400 eV": 58.86, "Pd_sv_GW and Cd_sv_GW at 900 eV": 69.38}, "error_in_%": {"Pd and Cd at 400 eV": -42.0, "Pd_pv and Cd at 400 eV": -12.6, "Pd_sv_GW and Cd_sv_GW at 900 eV": 3.0}}, {"distance_Å": 1.4, "all_electrons_eV": 43.69, "VASP_eV": {"Pd and Cd at 400 eV": 28.71, "Pd_pv and Cd at 400 eV": 39.62, "Pd_sv_GW and Cd_sv_GW at 900 eV": 44.49}, "error_in_%": {"Pd and Cd at 400 eV": -34.3, "Pd_pv and Cd at 400 eV": -9.3, "Pd_sv_GW and Cd_sv_GW at 900 eV": 1.8}}, {"distance_Å": 1.5, "all_electrons_eV": 27.9, "VASP_eV": {"Pd and Cd at 400 eV": 20.78, "Pd_pv and Cd at 400 eV": 26.59, "Pd_sv_GW and Cd_sv_GW at 900 eV": 28.23}, "error_in_%": {"Pd and Cd at 400 eV": -25.5, "Pd_pv and Cd at 400 eV": -4.7, "Pd_sv_GW and Cd_sv_GW at 900 eV": 1.2}}, {"distance_Å": 1.6, "all_electrons_eV": 17.44, "VASP_eV": {"Pd and Cd at 400 eV": 14.51, "Pd_pv and Cd at 400 eV": 17.48, "Pd_sv_GW and Cd_sv_GW at 900 eV": 17.56}, "error_in_%": {"Pd and Cd at 400 eV": -16.8, "Pd_pv and Cd at 400 eV": 0.3, "Pd_sv_GW and Cd_sv_GW at 900 eV": 0.7}}, {"distance_Å": 1.8, "all_electrons_eV": 6.084, "VASP_eV": {"Pd and Cd at 400 eV": 5.939, "Pd_pv and Cd at 400 eV": 6.589, "Pd_sv_GW and Cd_sv_GW at 900 eV": 6.102}, "error_in_%": {"Pd and Cd at 400 eV": -2.4, "Pd_pv and Cd at 400 eV": 8.3, "Pd_sv_GW and Cd_sv_GW at 900 eV": 0.3}}, {"distance_Å": 2.0, "all_electrons_eV": 1.355, "VASP_eV": {"Pd and Cd at 400 eV": 1.493, "Pd_pv and Cd at 400 eV": 1.595, "Pd_sv_GW and Cd_sv_GW at 900 eV": 1.356}}, {"distance_Å": 2.2, "all_electrons_eV": -0.466, "VASP_eV": {"Pd and Cd at 400 eV": -0.392, "Pd_pv and Cd at 400 eV": -0.375, "Pd_sv_GW and Cd_sv_GW at 900 eV": -0.465}}, {"distance_Å": 2.4, "all_electrons_eV": -1.032, "VASP_eV": {"Pd and Cd at 400 eV": -1.005, "Pd_pv and Cd at 400 eV": -0.997, "Pd_sv_GW and Cd_sv_GW at 900 eV": -1.029}}]}, "run_times": ["a free atom's levels in PySCF, in r²SCAN and then Hartree–Fock, to choose its frozen core, 2 runs (1 atoms): 3 to 4 s each on 16 vCPUs (AMD EPYC).", "all-electron runs of a free atom in PySCF: a search of its configurations in r²SCAN, and then LDA, PBE0, ωB97M-V, Hartree–Fock, MP2 and CCSD(T), 2 runs (1 atoms): 19 to 70 s each on 16 vCPUs (AMD EPYC, Intel Xeon).", "all-electron runs of the pair at each distance in PySCF: a search of its configurations in r²SCAN, and then LDA, PBE0, ωB97M-V, Hartree–Fock, MP2 and CCSD(T) (2 atoms): 3,839 s on 32 vCPUs (AMD EPYC).", "a search of the pair's configurations, in all-electron Hartree–Fock in PySCF (2 atoms): 1,942 s on 16 vCPUs (Intel Xeon).", "all-electron runs of a free atom in PySCF, from each high-spin filling of its s and d orbitals: r²SCAN, LDA, PBE0, ωB97M-V, Hartree–Fock, MP2 and CCSD(T) (1 atoms): 49 s on 16 vCPUs (AMD EPYC).", "all-electron r²SCAN single points without spin in PySCF, of the pair and its atoms (2 atoms): 233 s on 16 vCPUs (Intel Xeon)."]}